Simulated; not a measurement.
{"formula": "IrP2", "space_group": "P2_1/c", "property": "quasiparticle band gap", "method": {"name": "G₀W₀ from r²SCAN with the DFT code's correction for the incomplete basis, without phonons or spin–orbit coupling, but for the values that name the coupling", "program": "The DFT code, with the basis correction from", "known_error": "In our tests on 13 compounds of Ru, Pd, Os, Ir or Pt, G₀W₀ from r²SCAN with the basis correction and the self-energy's diagonal alone missed 8 measured band gaps by 0.1 eV on average (by 13% in the median) and by 0.3 at worst, and was too wide in 5 and too narrow in 3. It lay from 0.12 eV below to 0.54 eV above the 5 measured optical gaps, which excitons can lower, and differed from them by 10% in the median. Spin–orbit coupling was included in those tests."}, "notes": ["For the gap with spin–orbit coupling, each band edge is moved as the coupling moves it in r²SCAN.", "Coordinates of k are in the reciprocal axes of the conventional cell."], "structure": {"cell": {"a": 5.771, "b": 5.806, "c": 5.87, "beta": 111.32}, "sites": [["Ir", "4e", 0.2278, 0.0011, 0.2085], ["P", "4e", 0.1654, 0.1235, 0.8119], ["P", "4e", 0.3422, 0.6183, 0.1298]], "relaxed_in": "r²SCAN", "starting_structure": "a calculated one from the Materials Project"}, "values": {"band_gap_eV": 1.08, "gap_type": "indirect", "valence_top_at": "zone-boundary point k = (0.5, 0.5, −0.5)", "conduction_bottom_at": "Γ", "least_direct_gap_eV": 1.94, "least_direct_gap_at": "near k = (0.11, 0.42, −0.44)", "numerical_error_eV": 0.25, "quasiparticle_weight_at_valence_top": 0.8, "quasiparticle_weight_at_conduction_bottom": 0.78, "gap_between_the_same_states_in_r²SCAN_eV": 0.75, "gap_between_the_same_states_with_bare_exchange_eV": 5.1, "band_gap_with_spin_orbit_eV": 1.08, "least_direct_gap_with_spin_orbit_eV": 1.92}, "measured": ["Measured: optical gap 1.1 eV (298 K).", "Measured: optical gap 1.0 eV (arsenopyrite, powder, 295 K, approximate, diffuse reflectance)."], "ground_state": {"method": "r²SCAN", "program": "dft", "energy_above_hull_meV_per_atom": 0, "band_gap_eV": 0.74, "band_gap_with_spin_orbit_eV": 0.74, "magnetic_order": "none"}, "notes_on_the_results": {"notes": ["On 72 k-points, with the screening and the empty bands cut off at 100 eV, G₀W₀'s gap is an unconverged 1.32 eV between the final edge states. Extrapolating the mesh, from 36 and 72 points, changes that by 0.00 eV. The DFT code's own correction for the incomplete basis, taken from two further runs on that finer mesh, one without it and one with it and with the program's own choice of bands and screening cutoff, changes it by −0.23 eV. The numerical error is about ±0.25 eV, mostly from the basis. The basis's share of that error isn't measured for this crystal, but is taken as 40% of the correction, and at least 0.25 eV.", "The compact d levels of Ir converge very slowly with the basis in GW, so where they form a band edge, the gap rests on the DFT code's correction for that basis, and may be off by a few tenths of an eV. Its accuracy isn't established for Ir, where the error may be larger.", "Spin–orbit coupling changes r²SCAN's gap by under 0.02 eV.", "As is usual, this G₀W₀ takes only the self-energy's diagonal, and linearises the quasiparticle equation. The weights Z are from the runs without the basis correction.", "The DFT code gives the quasiparticle levels and their correction for the basis, and our own scripts extrapolate them in k-points and interpolate them onto a denser mesh of k-points."]}, "run_times": {"this_property": ["G₀W₀@r²SCAN quasiparticle energies with their ground state, 2 runs (12 atoms, 470 bands, 100 eV screening cutoff): 14 s (36 k-points) and 34 s (72 k-points) on 16 vCPUs (AMD EPYC).", "r²SCAN single point with band energies, 2 runs (12 atoms, 128 k-points): 11 s (bands at 3 k-points) and 15 s (bands at 35 k-points) on 4 vCPUs (AMD EPYC).", "G₀W₀@r²SCAN quasiparticle energies without the basis correction, with their ground state (12 atoms, 72 k-points, 470 bands, 100 eV screening cutoff): 3.2 min on 4 vCPUs (Intel Xeon).", "G₀W₀@r²SCAN quasiparticle energies with the basis correction, with their ground state (12 atoms, 72 k-points, 300 bands, 100 eV screening cutoff): 3.4 min on 4 vCPUs (Intel Xeon).", "r²SCAN+SOC single point with band energies (12 atoms, 80 k-points, with a search for the band edges over many further k-points): 15 s on 16 vCPUs (AMD EPYC).", "Together these used 45 vCPU-minutes."]}}